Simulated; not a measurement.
{"reaction": "[Ce(H₂O)₉]⁴⁺ + C₃H₂O₄²⁻ ⇌ [Ce(C₃H₃O₄)(OH)(H₂O)₆]²⁺ + 2 H₂O", "what": "Binding of C₃H₂O₄²⁻, to give Ce(IV) with 1 × malonate, at a net charge of +2", "ligand": {"name": "malonate", "as_a_neutral_molecule": "C₃H₄O₄", "SMILES_without_its_movable_protons,_and_with_its_donors_numbered": "[O-:1]C(=[O:2])CC([O-:3])=[O:4]"}, "about": "An equilibrium in water at 25 °C and infinite dilution, of the sort that decides what wet etches, cleans and polishes dissolve and keep in solution. A complex here has one central atom, and is given in its lowest form found, with whatever number of bound waters that has. Ions and ligands are crossed to fill series, so many of these species would really precipitate, polymerise or react further, or form too slowly to be seen, and none of that is considered.", "series": ["Binding of C₃H₂O₄²⁻, to give M(IV) with 1 × malonate, at a net charge of +2", "Binding of L, with a charge of −2, to give Ce(IV) with 1 × L, at a net charge of +2", "Binding of C₃H₂O₄²⁻, to give Ce(IV) with n × malonate, at a net charge of +4 − 2n"], "method": {"solvent": "There are two models of the water, both inside a continuum. The fuller one gives each solute 12 explicit outer waters, beyond any that are bound to its centre. The other has no outer waters. The continuum has no hydrogen bonds, and hydrates small or highly charged ions too weakly, so without outer waters a reaction that neutralises charge is often too favourable by many powers of ten.", "structures": "The learned potential OrbMol-v2, with a cheap continuum and corrections from DFT, searched the number of bound waters, the donors, the protons' places, the shape and the conformation. The lowest forms were then relaxed in B3LYP-D4 by PySCF, in C-PCM water with SMD's radii, with def2-SVP on H to F, def2-TZVP on heavier atoms (less the main groups' f functions), and diffuse functions on N, chalcogens and halogens. They were ranked by their free energy in ωB97M-V, the main method, less 8 kJ/mol for each bound water, which is our estimate of its gain from outer waters. The lowest was given outer waters, as were any close second and any likely form with one or two more bound waters, which may last only among outer ones. The lowest of those was then taken, by that method and the potential's vibrations, or by DFT's own where those were in doubt. It's used in every method. The model with no outer waters uses the form from which that cluster was begun, which needn't be its own lowest. Except under its clusters, a species is described below as it is with no outer waters.", "outer_waters": "The learned potential searched about 250 arrangements of the outer waters on that form, and B3LYP-D4 relaxed the whole of the likeliest cluster in which the solute keeps its protons and ligands. Its vibrations are from one-sided differences of DFT's forces, less the potential's estimate of their anharmonic error. A solute X has the chemical potential of X(H₂O)₁₂, less that of (H₂O)₁₂ at a twelfth of the liquid's concentration. One minimum so stands for the liquid's many arrangements. Bound waters may come off as it relaxes, which leaves more than 12 outer ones, and those further ones are subtracted at water's own chemical potential. The solute's conformation isn't searched again among the waters, so it may keep an inner hydrogen bond that they would really open. A free ligand, or an ion with only water's ligands, usually has the mean of two or three independent searches. Any CCSD(T) value with outer waters is ωB97M-V's, plus what CCSD(T) changes in the reaction without them, in which each proton is for this counted as H₃O⁺ less H₂O. There is none if a species has another form among the waters.", "free_energies": "All methods share the terms for nuclear motion: a rigid rotor with B3LYP-D4's unscaled harmonic vibrations, from differences of its forces, with Grimme's free-rotor entropy for modes under about 100 cm⁻¹. Small imaginary wavenumbers, which waters' nearly free turns often give, count as real. The terms include the spin's multiplicity and the symmetry number, which for a complex and its clusters is that of its donors on the nearest ideal polyhedron, halved if it's chiral and its ligand isn't. A linear complex has the whole molecule's, if that is larger. Other forms, conformers and orbital degeneracy aren't counted. Solutes are at 1 mol/L, and water is the pure liquid.", "stand_ins": "So it searched again, with a closed-shell element standing in for the centre, for the outer waters of [Ce(H₂O)₉]⁴⁺, and for the forms and outer waters of [Ce(C₃H₃O₄)(OH)(H₂O)₆]²⁺. DFT relaxed both results with the real element, and the second was taken if it was clearly lower or a new form.", "energies": "Final energies are single points by PySCF, in the def2-TZVPD basis with density fitting, in SMD's continuum of water at 25 °C, with SMD18's radii for Br and I and at least 2 Å for each metal. Elements past Kr have def2's scalar-relativistic core potentials, and there is no other relativity, no spin–orbit coupling and no counterpoise correction. The second continuum is C-PCM, with 1.2 times the van der Waals radii (1.32 Å for H, and at least 2.4 Å for metals) and no surface tensions. The values in a vacuum are on the same structures. There most ions with two or more negative charges don't bind their last electrons, which only the basis holds in. Ce has def2-TZVP, with no diffuse functions.", "water": "With outer waters, a water molecule's chemical potential is the step from (H₂O)₁₂ to (H₂O)₁₃, by the means of about 16 searches of each. Without them, it's that of one molecule in the continuum, at 55.34 mol/L.", "properties": "Charges, spins and Wiberg's bond orders are of ωB97M-V's orbitals in SMD, in intrinsic atomic orbitals that are built on the free atoms' Hartree–Fock orbitals. The frontier levels are that calculation's too, where the lowest empty one is often a diffuse state, and the dipole is about the centre of mass.", "tests": "Of 464 species that were searched again with twice the starts, 13 came out over 14 kJ/mol lower with outer waters, which is 2.5 powers of ten in a constant, and 13 as much higher. The largest fall was 25 kJ/mol. Of 925 searches of outer waters on ions that had several, 1 ended over 25 kJ/mol above their middle one, or the lower of two. Such a stray is left out, but wouldn't be noticed in a complex with a ligand, which nearly always has only one. In 189 reactions with no outer waters, ωB97M-V/def2-QZVPPD was 2.9 kJ/mol from the main method on average (4.2% of their free energies' mean size). In 189 reactions with no outer waters, ωB97M-V by Psi4 was 0.9 kJ/mol from the main method on average (1.3% of their free energies' mean size).", "runs": "The runs below include those on rival forms, whose warnings needn't apply to the forms that are used."}, "results": [{"model": "with 12 outer waters", "equation": "[Ce(H₂O)₉]⁴⁺ + C₃H₂O₄²⁻ ⇌ [Ce(C₃H₃O₄)(OH)(H₂O)₆]²⁺ + 2 H₂O", "known_error": "Against 553 binding constants that were measured, or follow from measured constants, ωB97M-V's values with 12 outer waters were 2.5 powers of ten off on average (50% of their mean size), with a mean error of +1.8. The other methods' average misses were: PBE0-D3(BJ) 3.3, r²SCAN-D4 2.9, CCSD(T) 2.5 (on 131). Between like-charged cases that differ only in the ion or the ligand, the 2741 changes were off by 67% of their measured mean size, and 92% of the 1754 of a power of ten or more had the right sign. Within one oxidation state, the 2708 changes were off by 67% of their measured mean size, and 92% of the 1736 of a power of ten or more had the right sign. The check of ωB97M-V, whose marks were 2 powers of ten, 50% and 85%, was missed. For the 172 with a ligand that we class, like this one, as binding by two donors, the mean error was +2.3, with a standard deviation of 1.8. For the 6 with this ligand, the mean error was +1.2, with a standard deviation of 2.1. Too few have this case's charges or this ion to give an error for those.", "scatter": "Independent searches of one solute's outer waters scatter by about 6 kJ/mol, which here is a standard deviation of about 1.4 in the value.", "log₁₀ K of binding": {"ωB97M-V": 9.4, "PBE0-D3(BJ)": 13.4, "r²SCAN-D4": 10.4}, "agreement": "The 3 methods agree in sign, and span 4.0, or 43% of ωB97M-V's value. They share the structures and the model of the water, whose errors aren't in that spread."}, {"model": "with no outer waters", "equation": "[Ce(H₂O)₉]⁴⁺ + C₃H₂O₄²⁻ ⇌ [Ce(C₃H₃O₄)(OH)(H₂O)₆]²⁺ + 2 H₂O", "known_error": "Against 553 binding constants that were measured, or follow from measured constants, ωB97M-V's values with no outer waters were 9.3 powers of ten off on average (185% of their mean size), with a mean error of +9.3. The other methods' average misses were: PBE0-D3(BJ) 10.0, r²SCAN-D4 10.1, LC-ωPBE-D3(BJ) 10.4, CCSD(T) 9.1 (on 188). Between like-charged cases that differ only in the ion or the ligand, the 2741 changes were off by 121% of their measured mean size, and 93% of the 1754 of a power of ten or more had the right sign. Within one oxidation state, the 2708 changes were off by 120% of their measured mean size, and 93% of the 1736 of a power of ten or more had the right sign. The check of ωB97M-V, whose marks were 2 powers of ten, 50% and 85%, was missed. For the 172 with a ligand that we class, like this one, as binding by two donors, the mean error was +9.8, with a standard deviation of 4.6. For the 6 with this ligand, the mean error was +11.8, with a standard deviation of 3.9. Too few have this case's charges or this ion to give an error for those.", "log₁₀ K of binding": {"ωB97M-V": 27.9, "PBE0-D3(BJ)": 30.2, "r²SCAN-D4": 29.0, "LC-ωPBE-D3(BJ)": 30.3}, "agreement": "The 4 methods agree in sign, and span 2.4, or 9% of ωB97M-V's value. They share the structures and the model of the water, whose errors aren't in that spread.", "in_another_continuum": {"ωB97M-V in C-PCM": 49.1}}], "free_energy's_parts_kJ_per_mol": {"ωB97M-V energy in a vacuum": -3177.5, "ωB97M-V SMD solvation": 3034.9, "B3LYP-D4 nuclear motion, with spin and symmetry": -16.4, "total with no outer waters": -159.1, "ωB97M-V change to the model with outer waters": 105.3, "total with 12 outer waters": -53.7}, "species": [{"species": "[Ce(H₂O)₉]⁴⁺", "spin": "singlet", "coordination_number": 9, "shape": "tricapped trigonal prismatic", "bonds_to_the_centre": [{"donor": "H₂O", "B3LYP-D4_lengths_Å": [2.429, 2.435, 2.435, 2.436, 2.44, 2.449, 2.452, 2.456, 2.459], "ωB97M-V_bond_orders": [0.47, 0.47, 0.47, 0.47, 0.46, 0.46, 0.44, 0.44, 0.44]}], "ωB97M-V_charges_e": {"Ce": 1.57, "H₂O, on average": 0.27}, "most_positive_proton": {"on": "O", "ωB97M-V_charge_e": 0.445, "B3LYP-D4_bond_length_Å": 0.973}, "ωB97M-V_levels_eV": {"highest filled": -12.824, "lowest empty": -3.709}, "ωB97M-V_dipole_D": 1.84, "ωB97M-V_SMD_solvation_energy_kJ_per_mol": -3161.9, "B3LYP-D4_zero_point_energy_kJ_per_mol": 577.0, "symmetry_number": 6, "searched": {"relaxations by the learned potential": 264, "constitutions ranked by DFT": 10, "forms that DFT began to relax": 6}, "other_forms": [{"form": "[Ce(H₂O)₈]⁴⁺", "spin": "singlet", "shape": "square antiprismatic", "donors": {"H₂O": 8}, "free_energy_above_it_with_no_outer_waters_kJ_per_mol": {"ωB97M-V": 5.7, "PBE0-D3(BJ)": -0.1, "r²SCAN-D4": 8.8, "LC-ωPBE-D3(BJ)": -2.1}}], "forms_compared_with_outer_waters": {"about": "Each is from its own search, and as DFT left it. Their free energies are by ωB97M-V and the learned potential's vibrations, and are unsure by about 10 kJ/mol. ", "forms": [{"form": "[Ce(H₂O)₉]⁴⁺", "spin": "singlet", "shape": "tricapped trigonal prismatic", "donors": {"H₂O": 9}, "free_energy_kJ_per_mol": 0}, {"form": "[Ce(H₂O)₈]⁴⁺", "spin": "singlet", "shape": "square antiprismatic", "donors": {"H₂O": 8}, "free_energy_kJ_per_mol": 7}]}, "its_clusters_with_outer_waters": [{"hydrogen_bonds_given_to_the_outer_waters": 18, "hydrogen_bonds_taken_from_them": 1, "ωB97M-V_charge_on_them_e": 1.22, "B3LYP-D4_bonds_to_the_centre_Å": {"H₂O": [2.387, 2.39, 2.406, 2.432, 2.459, 2.478, 2.481, 2.488, 2.496]}, "ωB97M-V_chemical_potential_less_that_with_no_outer_waters_kJ_per_mol": -79.1}, {"hydrogen_bonds_given_to_the_outer_waters": 18, "hydrogen_bonds_taken_from_them": 1, "ωB97M-V_charge_on_them_e": 1.19, "B3LYP-D4_bonds_to_the_centre_Å": {"H₂O": [2.365, 2.428, 2.446, 2.448, 2.453, 2.468, 2.47, 2.48, 2.505]}, "ωB97M-V_chemical_potential_less_that_with_no_outer_waters_kJ_per_mol": -78.7}]}, {"species": "C₃H₂O₄²⁻", "spin": "singlet", "ωB97M-V_most_negative_donor's_charge_e": -0.79, "ωB97M-V_levels_eV": {"highest filled": -9.178, "lowest empty": 1.145}, "ωB97M-V_dipole_D": 4.65, "ωB97M-V_SMD_solvation_energy_kJ_per_mol": -908.0, "B3LYP-D4_zero_point_energy_kJ_per_mol": 134.9, "symmetry_number": 1, "searched": {"relaxations by the learned potential": 176, "constitutions ranked by DFT": 1, "forms that DFT began to relax": 2}, "its_clusters_with_outer_waters": [{"hydrogen_bonds_given_to_the_outer_waters": 0, "hydrogen_bonds_taken_from_them": 9, "ωB97M-V_charge_on_them_e": -0.65, "ωB97M-V_chemical_potential_less_that_with_no_outer_waters_kJ_per_mol": -29.5}, {"hydrogen_bonds_given_to_the_outer_waters": 0, "hydrogen_bonds_taken_from_them": 9, "ωB97M-V_charge_on_them_e": -0.65, "ωB97M-V_chemical_potential_less_that_with_no_outer_waters_kJ_per_mol": -34.2}, {"hydrogen_bonds_given_to_the_outer_waters": 0, "hydrogen_bonds_taken_from_them": 9, "ωB97M-V_charge_on_them_e": -0.63, "ωB97M-V_chemical_potential_less_that_with_no_outer_waters_kJ_per_mol": -34.3}]}, {"species": "[Ce(C₃H₃O₄)(OH)(H₂O)₆]²⁺", "spin": "singlet", "coordination_number": 8, "shape": "square antiprismatic", "bonds_to_the_centre": [{"donor": "carboxyl O of C₃H₃O₄", "B3LYP-D4_lengths_Å": [2.288], "ωB97M-V_bond_orders": [0.66]}, {"donor": "OH", "B3LYP-D4_lengths_Å": [2.063], "ωB97M-V_bond_orders": [1.34]}, {"donor": "H₂O", "B3LYP-D4_lengths_Å": [2.464, 2.502, 2.505, 2.511, 2.537, 2.56], "ωB97M-V_bond_orders": [0.42, 0.39, 0.37, 0.37, 0.35, 0.33]}], "ωB97M-V_charges_e": {"Ce": 1.45, "C₃H₃O₄": -0.42, "H₂O, on average": 0.19, "OH": -0.17}, "the_ligands'_movable_protons_are_on": {"carboxyl O": 1}, "most_positive_proton": {"on": "O", "ωB97M-V_charge_e": 0.436, "B3LYP-D4_bond_length_Å": 0.971}, "ωB97M-V_levels_eV": {"highest filled": -10.827, "lowest empty": -2.04}, "ωB97M-V_dipole_D": 19.6, "ωB97M-V_SMD_solvation_energy_kJ_per_mol": -973.4, "B3LYP-D4_zero_point_energy_kJ_per_mol": 584.8, "symmetry_number": 0.5, "searched": {"relaxations by the learned potential": 880, "constitutions ranked by DFT": 128, "forms that DFT began to relax": 26}, "other_forms": [{"form": "[Ce(C₃H₃O₄)(OH)(H₂O)₆]²⁺", "spin": "singlet", "shape": "tricapped trigonal prismatic", "donors": {"carboxyl O of C₃H₃O₄": 2, "H₂O": 6, "OH": 1}, "the_ligands'_movable_protons_are_on": {"carboxyl O": 1}, "free_energy_above_it_with_no_outer_waters_kJ_per_mol": {"ωB97M-V": 0.8, "PBE0-D3(BJ)": 10.2, "r²SCAN-D4": 2.6, "LC-ωPBE-D3(BJ)": 6.4}}, {"form": "[Ce(C₃H₂O₄)(H₂O)₇]²⁺", "spin": "singlet", "shape": "tricapped trigonal prismatic", "donors": {"carboxyl O of C₃H₂O₄": 2, "H₂O": 7}, "free_energy_above_it_with_no_outer_waters_kJ_per_mol": {"ωB97M-V": 16.0, "PBE0-D3(BJ)": 20.3, "r²SCAN-D4": 9.8, "LC-ωPBE-D3(BJ)": 23.7}}, {"form": "[Ce(C₃H₃O₄)(OH)(H₂O)₅]²⁺", "spin": "singlet", "shape": "pentagonal bipyramidal", "donors": {"carboxyl O of C₃H₃O₄": 1, "H₂O": 5, "OH": 1}, "the_ligands'_movable_protons_are_on": {"carboxyl O": 1}, "free_energy_above_it_with_no_outer_waters_kJ_per_mol": {"ωB97M-V": 13.0, "PBE0-D3(BJ)": 8.0, "r²SCAN-D4": 15.8, "LC-ωPBE-D3(BJ)": 6.4}}], "B3LYP-D4_harmonic_wavenumbers_cm⁻¹": "8 15 40 56 62 67 82 92 97 107 116 124 131 134 138 143 147 158 162 169 183 190 200 214 219 230 239 252 262 273 280 307 320 325 335 350 370 398 413 437 458 471 476 477 503 520 565 591 620 632 658 770 807 868 917 959 986 1171 1191 1277 1364 1394 1409 1552 1557 1562 1563 1565 1599 1624 1731 3068 3128 3186 3386 3685 3741 3743 3747 3750 3754 3796 3801 3823 3824 3829 3831", "B3LYP-D4_atoms_Å": "Ce 0.000 0.000 0.000; O -1.678 0.400 -1.504; C -2.845 0.943 -1.512; O -3.618 0.927 -0.539; C -3.270 1.589 -2.817; C -2.346 2.673 -3.315; O -2.714 3.118 -4.511; O -1.388 3.134 -2.717; H -3.327 0.809 -3.594; H -4.277 2.022 -2.720; O 1.364 0.323 -2.076; O 2.332 0.596 0.716; O 0.188 -1.924 -0.720; O -2.138 -0.562 1.089; O 0.588 -1.387 2.041; O 0.171 2.422 -0.603; O -0.217 1.364 2.155; H -2.120 3.840 -4.798; H 1.912 1.123 -2.129; H 1.941 -0.416 -2.328; H 2.695 1.403 0.316; H 2.468 0.688 1.673; H 0.931 -2.538 -0.588; H -2.842 -0.009 0.646; H -2.208 -0.416 2.045; H 0.941 -0.890 2.797; H 1.209 -2.117 1.890; H -0.445 2.681 -1.333; H 0.002 3.036 0.128; H 0.454 2.057 2.262; H -1.073 1.813 2.247", "forms_compared_with_outer_waters": {"about": "Each is from its own search, and as DFT left it. Their free energies are by ωB97M-V and the learned potential's vibrations, and are unsure by about 10 kJ/mol. ", "forms": [{"form": "[Ce(C₃H₃O₄)(OH)(H₂O)₆]²⁺", "spin": "singlet", "shape": "dodecahedral", "donors": {"carboxyl O of C₃H₃O₄": 1, "H₂O": 6, "OH": 1}, "the_ligands'_movable_protons_are_on": {"carboxyl O": 1}, "free_energy_kJ_per_mol": 0}, {"form": "[Ce(C₃H₃O₄)(OH)(H₂O)₆]²⁺", "spin": "singlet", "shape": "tricapped trigonal prismatic", "donors": {"carboxyl O of C₃H₃O₄": 2, "H₂O": 6, "OH": 1}, "the_ligands'_movable_protons_are_on": {"carboxyl O": 1}, "free_energy_kJ_per_mol": 17}, {"form": "[Ce(C₃H₃O₄)(OH)(H₂O)₇]²⁺", "spin": "singlet", "shape": "tricapped trigonal prismatic", "donors": {"carboxyl O of C₃H₃O₄": 1, "H₂O": 7, "OH": 1}, "the_ligands'_movable_protons_are_on": {"carboxyl O": 1}, "free_energy_kJ_per_mol": 24}]}, "its_clusters_with_outer_waters": [{"hydrogen_bonds_given_to_the_outer_waters": 10, "hydrogen_bonds_taken_from_them": 1, "ωB97M-V_charge_on_them_e": 0.72, "B3LYP-D4_bonds_to_the_centre_Å": {"carboxyl O of C₃H₃O₄": [2.309], "OH": [2.057], "H₂O": [2.445, 2.471, 2.489, 2.523, 2.535, 2.587]}, "ωB97M-V_chemical_potential_less_that_with_no_outer_waters_kJ_per_mol": -24.3}], "the_first_cluster's_B3LYP-D4_atoms_Å": "Ce 0.000 0.000 0.000; O -2.077 0.285 -0.968; C -3.240 0.721 -0.647; O -3.731 0.612 0.492; C -4.031 1.412 -1.745; C -3.592 2.847 -1.958; O -4.550 3.610 -2.435; O -2.460 3.263 -1.730; H -3.863 0.890 -2.702; H -5.104 1.390 -1.522; O 0.614 -0.360 -2.433; O 2.358 0.683 -0.280; O 0.008 -2.048 -0.196; O -1.702 -0.560 1.777; O 1.257 -0.561 2.074; O 0.043 2.195 -1.367; O -0.318 1.947 1.444; H -4.227 4.557 -2.607; H 0.729 0.529 -2.807; H 1.512 -0.777 -2.460; H 2.602 1.306 -1.012; H 2.775 1.019 0.555; H 0.768 -2.635 -0.436; H -2.548 -0.135 1.465; H -1.502 -0.171 2.642; H 1.957 0.107 2.266; H 1.728 -1.436 2.022; H -0.882 2.515 -1.482; H 0.506 2.907 -0.877; H -0.217 1.841 2.428; H 0.215 2.733 1.191; O 2.262 -3.520 -0.749; H 2.718 -2.888 -1.353; H 2.273 -4.386 -1.184; O 3.228 1.382 2.151; H 4.122 1.164 2.508; H 2.918 2.197 2.608; O 3.850 3.688 0.012; H 3.802 3.208 -0.845; H 4.004 2.992 0.673; O 4.692 0.315 -3.698; H 4.542 0.254 -4.656; H 5.658 0.340 -3.597; O 1.221 4.035 0.510; H 0.933 4.938 0.307; H 2.189 3.983 0.280; O 2.046 3.640 3.225; H 2.503 4.378 3.656; H 1.708 3.986 2.371; O 3.155 -1.327 -2.054; H 3.102 -0.725 -1.282; H 3.773 -0.885 -2.677; O 5.714 0.762 3.128; H 6.413 0.860 2.462; H 5.787 -0.161 3.421; O -3.876 6.095 -2.918; H -3.458 6.522 -2.153; H -3.225 6.179 -3.633; O 3.269 2.236 -2.292; H 3.791 1.622 -2.859; H 2.619 2.656 -2.876; O 0.104 1.886 4.098; H 0.835 2.536 3.984; H 0.542 1.060 4.358; O 2.534 -2.936 1.931; H 2.536 -3.214 0.985; H 3.468 -2.860 2.177"}], "run_times": ["a search by a learned potential (OrbMol-v2, with a cheap continuum), with single points by B3LYP-D4 in C-PCM water in PySCF, 3 runs (3 to 31 atoms): 18 to 509 s each on 8 vCPUs (AMD EPYC).", "relaxation of the likeliest forms by B3LYP-D4 in C-PCM water, in PySCF, 5 runs (31 to 34 atoms): 1,365 to 2,773 s each on 16 vCPUs (AMD EPYC, Intel Xeon).", "a search by a learned potential (OrbMol-v2, with a cheap continuum), with single points and forces by B3LYP-D4 in C-PCM water in PySCF (31 atoms): 611 s on 8 vCPUs (AMD EPYC).", "relaxation of the likeliest forms by B3LYP-D4 in C-PCM water, in PySCF, 2 runs (3 to 9 atoms): 17 to 71 s each on 4 vCPUs (AMD EPYC).", "vibrations by B3LYP-D4 in C-PCM water, in PySCF, 2 runs (3 to 9 atoms): 5 to 139 s each on 4 vCPUs (AMD EPYC).", "def2-TZVPD single points in PySCF, in four functionals in SMD water, and in ωB97M-V also in C-PCM and a vacuum, 4 runs (3 to 25 atoms): 11 to 1,342 s each on 4 vCPUs (AMD EPYC).", "def2-TZVPD single points in PySCF, in four functionals in SMD water, and in ωB97M-V also in C-PCM and a vacuum, 13 runs (25 to 34 atoms): 669 to 3,306 s each on 8 vCPUs (AMD EPYC, Intel Xeon).", "vibrations by B3LYP-D4 in C-PCM water, in PySCF, 2 runs (25 to 28 atoms): 1,240 to 1,379 s each on 16 vCPUs (AMD EPYC).", "a search of outer waters by a learned potential (OrbMol-v2, with a cheap continuum), 10 runs (45 to 70 atoms): 837 to 2,102 s each on 32 vCPUs (AMD EPYC, Intel Xeon).", "relaxation with outer waters by B3LYP-D4 in C-PCM water, in PySCF, 13 runs (61 to 70 atoms): 1,048 to 3,806 s each on 32 vCPUs (AMD EPYC, Intel Xeon).", "a search of outer waters by a learned potential (OrbMol-v2, with a cheap continuum), with a closed-shell stand-in for the centre, 7 runs (61 to 70 atoms): 1,114 to 2,644 s each on 32 vCPUs (AMD EPYC, Intel Xeon).", "relaxation with outer waters in PySCF, with no result as it ran out of memory: 476 s on 16 vCPUs (AMD EPYC).", "relaxation with outer waters by B3LYP-D4 in C-PCM water, in PySCF (64 atoms): 1,196 s on 60 vCPUs (AMD EPYC).", "def2-TZVPD single points in PySCF, in three functionals in SMD water, 4 runs (61 to 64 atoms): 1,288 to 2,083 s each on 32 vCPUs (AMD EPYC, Intel Xeon).", "vibrations with outer waters by B3LYP-D4 in C-PCM water, in PySCF, 16 runs (45 to 67 atoms): 1,426 to 8,343 s each on 32 vCPUs (AMD EPYC, Intel Xeon).", "relaxation with outer waters by B3LYP-D4 in C-PCM water, in PySCF, 3 runs (45 atoms): 764 to 1,092 s each on 16 vCPUs (AMD EPYC, Intel Xeon).", "def2-TZVPD single points in PySCF, in three functionals in SMD water, 3 runs (45 atoms): 601 to 664 s each on 16 vCPUs (AMD EPYC).", "a search by a learned potential (OrbMol-v2, with a cheap continuum), with single points by B3LYP-D4 in C-PCM water in PySCF (37 atoms): 1,326 s on 16 vCPUs (AMD EPYC).", "a search by a learned potential (OrbMol-v2, with a cheap continuum), with single points and forces by B3LYP-D4 in C-PCM water in PySCF, 2 runs (34 atoms): 1,291 to 1,619 s each on 16 vCPUs (AMD EPYC).", "a search by a learned potential (OrbMol-v2, with a cheap continuum and a closed-shell stand-in for the centre), with single points and forces by B3LYP-D4 in C-PCM water in PySCF (34 atoms): 2,013 s on 16 vCPUs (AMD EPYC).", "vibrations by B3LYP-D4 in C-PCM water, in PySCF, 4 runs (28 to 31 atoms): 1,273 to 1,542 s each on 32 vCPUs (AMD EPYC, Intel Xeon).", "a search for forms with more bound waters by a learned potential (OrbMol-v2, with a cheap continuum), with single points by B3LYP-D4 in C-PCM water in PySCF (34 atoms): 114 s on 16 vCPUs (AMD EPYC).", "def2-TZVPD single points in PySCF, in three functionals in SMD water, 3 runs (67 to 70 atoms): 1,820 to 2,615 s each on 60 vCPUs (Intel Xeon)."]}